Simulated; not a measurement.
{"formula": "Ba2LuCu3O7", "space_group": "Pmmm", "property": "altermagnetism and spin splitting", "method": {"name": "r²SCAN", "program": "dft", "known_error": "Its classing of a given order agreed with a second analysis for all 137 antiferromagnets in our tests, so it is as sure as the calculated order and structure."}, "notes": ["These values belong to the calculated collinear order, which may well not be the real one, and another order would have others.", "In the calculated order, spins are parallel out to 3.32 Å, and opposed in all of the Cu2–Cu2 pairs at 3.80 Å and in all at 3.86 Å. An element's sites are numbered as they come in the structure. The real crystal's pattern can be another.", "The remaining notes are on the crystal's structure and ground state.", "Without a U, r²SCAN can turn an insulating oxide or halide with moments into a metal.", "r²SCAN can give a metal moments that are too large, or that the real one lacks, and can choose the wrong order."], "values": {"is_altermagnet": false, "largest_spin_moment_within_a_sphere_μB": 0.43}, "structure": {"cell": {"a": 3.798, "b": 3.856, "c": 11.611}, "sites": [["Ba", "2q", 0, 0, 0.317], ["Lu", "1a", 0, 0, 0], ["Cu", "1h", 0.5, 0.5, 0.5], ["Cu", "2t", 0.5, 0.5, 0.1428], ["O", "1d", 0.5, 0, 0.5], ["O", "2r", 0, 0.5, 0.1188], ["O", "2s", 0.5, 0, 0.1193], ["O", "2t", 0.5, 0.5, 0.3405]], "relaxed_in": "r²SCAN", "starting_structure": "a calculated one from the Materials Project"}, "ground_state": {"method": "r²SCAN", "program": "dft", "energy_above_hull_meV_per_atom": 21, "magnetic_order": "antiferromagnetic"}, "notes_on_the_results": {"notes": ["It isn't an altermagnet, since a translation takes one spin's atoms to the other's, which makes the two spins' bands the same at every k-point. None of the orders that were searched is one."]}}